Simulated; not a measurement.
{"material": "amorphous Ge₄₉Sb₁₉Te₃₂", "nominal_atomic_percent": {"Ge": 49.0, "Sb": 19.0, "Te": 32.0}, "how_its_cells_were_made": "A learned potential (a NEP) cooled 6 melts of about 100 atoms (starting temperature 1200 K) at 0.7 K/ps, under 0.3 GPa, and another, PET-MAD, annealed them. VASP, in r²SCAN+rVV10 without spin, then relaxed each glass's atoms and volume at 0 K. The melts were cooled under a load, which was chosen to bring six trial glasses near their measured densities. So fast a quench leaves more disorder than a real glass has, and the composition may really crystallise or unmix.", "cell": "Number 6 of 6. One cell's values scatter about the glass's.", "atoms_in_the_cell": {"Ge": 51, "Sb": 20, "Te": 33}, "structure": {"method": "A learned potential's quench, last relaxed in r²SCAN+rVV10 by our DFT code.", "cubic_cell_side_angstrom": 14.464, "positions_angstrom": {"Ge": [[13.54, 7.7, 2.05], [1.18, 7.98, 5.64], [5.98, 13.9, 1.3], [9.01, 4.88, 5.04], [9.21, 9.03, 8.88], [12.73, 11.92, 13.15], [10.38, 7.87, 7.1], [11.88, 12.15, 5.94], [13.38, 10.18, 2.6], [10.02, 4.07, 11.24], [1.33, 10.95, 2.92], [8.3, 10.88, 5.24], [5.35, 7.95, 9.82], [14.23, 8.27, 11.23], [12.07, 14.19, 9.61], [9.77, 5.49, 7.38], [7.84, 10.8, 7.73], [11.75, 4.01, 7.74], [4.62, 5.74, 8.23], [1.93, 3.65, 0.32], [10.41, 13.28, 2.36], [3.64, 3.75, 6.91], [5.43, 1.81, 0.94], [0.64, 12.78, 13.05], [10.84, 8.56, 13.43], [9.31, 12.04, 10.93], [12.28, 6.86, 0.02], [1.86, 2.86, 12.4], [13.0, 1.77, 13.97], [8.6, 7.83, 12.64], [1.55, 7.16, 2.05], [2.31, 13.1, 2.11], [4.88, 12.46, 9.96], [11.83, 11.57, 1.12], [7.61, 9.72, 13.99], [9.82, 12.86, 4.81], [3.03, 0.22, 3.94], [7.8, 7.61, 10.29], [10.79, 2.96, 13.45], [9.88, 8.99, 4.95], [12.07, 11.95, 8.43], [8.95, 1.52, 14.34], [6.56, 4.84, 4.75], [5.4, 2.29, 12.99], [12.29, 9.81, 11.86], [1.95, 9.54, 11.71], [10.86, 10.42, 9.95], [8.48, 5.31, 9.6], [14.21, 7.16, 8.94], [2.98, 9.19, 2.31], [12.14, 10.02, 4.76]], "Sb": [[5.19, 5.23, 2.44], [6.44, 10.91, 3.29], [10.07, 2.44, 4.33], [4.95, 9.91, 0.48], [9.82, 9.73, 1.15], [13.05, 8.39, 6.7], [3.4, 2.73, 2.44], [2.91, 6.2, 4.15], [4.62, 9.05, 4.51], [5.37, 4.8, 11.91], [1.59, 13.57, 6.16], [0.17, 14.44, 10.34], [13.91, 5.97, 12.6], [9.76, 6.88, 3.31], [4.02, 12.6, 0.04], [3.2, 1.92, 8.84], [10.56, 4.94, 0.77], [13.88, 2.51, 11.48], [8.52, 13.39, 0.46], [0.55, 1.38, 7.81]], "Te": [[3.41, 0.75, 12.2], [2.26, 11.69, 10.29], [7.6, 1.38, 12.01], [7.1, 11.53, 12.15], [5.3, 10.24, 8.25], [5.59, 13.72, 3.94], [14.23, 10.5, 8.3], [1.04, 10.26, 14.1], [2.36, 6.21, 14.24], [10.61, 2.27, 9.38], [6.35, 3.75, 9.42], [6.33, 6.82, 6.49], [4.39, 8.61, 12.27], [12.5, 2.6, 5.7], [11.54, 6.22, 10.89], [11.51, 1.17, 2.03], [4.46, 14.05, 7.75], [7.66, 2.87, 1.79], [12.57, 6.25, 4.04], [13.62, 13.61, 4.65], [2.14, 10.55, 5.45], [10.97, 13.77, 12.1], [2.22, 7.57, 8.03], [8.77, 0.52, 5.92], [1.64, 3.91, 5.21], [8.09, 5.66, 13.97], [14.21, 4.49, 8.56], [13.95, 3.64, 1.2], [2.76, 4.84, 10.87], [6.75, 7.87, 2.65], [0.2, 14.05, 0.91], [8.23, 13.18, 8.84], [5.78, 2.66, 5.89]]}}, "density": {"method": "The volume that VASP's r²SCAN+rVV10 gave after the learned potential's quench.", "known_error": "It was about 4% under the measured density in 32 chalcogenide glasses and films.", "g_per_cm3": 5.68}, "thermal_conductivity": {"method": "Calculated by the harmonic theory of Allen and Feldman, in r²SCAN+rVV10 without spin, by our plane-wave PAW DFT code. That relaxed the cell's atoms again at its volume, to 0.003 eV/Å, and found its force constants by perturbation theory, at 300 eV and Γ. They were interpolated to 4×4×4 wavevectors. The long-ranged forces of the Born charges are left out in this cell, where the filled and empty levels at that k-point, which may be a defect's, lie within 0.5 eV, and the levels there are smeared by 0.05 eV. A mode's diffusivity sums its couplings to the others by the heat flux, and we gave that sum's delta function a Gaussian's standard deviation of 0.35 meV, which is four spacings of the lower half of the modes. The modes have Bose–Einstein statistics, and the structure is frozen at every temperature. Anharmonicity, the long free paths of sound waves, any electrons' heat and a film's interfaces are left out.", "known_error": "It usually reads low, and it failed its check on changes. For about 35 chalcogenide glasses and films at room temperature, it gave a median of about 0.75 of the measured value, and 0.6 to 1.15 for eight in ten. Most bulk selenides read about 0.7, as did Ge₂Sb₂Te₅, the best-measured film, while one laboratory's films and two Te-rich glasses mostly read high. It followed the changes among bulk Ge–Ga–Se glasses, but among like tellurides it did worse than assuming none. Other temperatures are unchecked, and many such glasses soften or crystallise below 600 K.", "at_300_k_w_per_m_k": 0.196, "along_x_y_and_z_at_300_k_w_per_m_k": [0.202, 0.194, 0.192], "by_temperature_w_per_m_k": {"100 K": 0.179, "150 K": 0.189, "200 K": 0.193, "250 K": 0.195, "300 K": 0.196, "400 K": 0.197, "500 K": 0.198, "600 K": 0.198}}, "run_times": ["r²SCAN+rVV10 relaxation, perturbation theory and Allen–Feldman sums in our DFT code (104 atoms): 1,095 s on 16 vCPUs (AMD EPYC)."]}